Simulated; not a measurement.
{"formula": "C15H14F2O3S", "space_group": "P-1", "property": "effective masses", "method": {"name": "r²SCAN+rVV10 without spin–orbit coupling or phonons, as the bare bands' conductivity masses, averaged over each edge's carriers at 300 K", "program": "The DFT code and BoltzTraP2 26.3.1"}, "notes": ["A carrier's mass is the harmonic mean over directions.", "The distance to the next band is the least at one k-point, among the states within 0.1 eV of the edge.", "A density-of-states mass gives the effective density of states at 300 K, and can lie under the conductivity mass where a band isn't parabolic.", "Values are capped at 50 mₑ. A heavier mass is only rough, and the interpolation's noise can make it far too light.", "Coordinates of k are in the reciprocal axes of the conventional cell.", "The remaining notes are on the crystal's structure and ground state.", "In a crystal of molecules, the gap in r²SCAN+rVV10 was typically 35 to 45% narrower than by G₀W₀ in our tests."], "caution": "The crystal's structure or ground state is in some doubt; see the notes after the results.", "structure": {"cell": {"a": 6.897, "b": 7.992, "c": 12.068, "alpha": 92.05, "beta": 95.9, "gamma": 104.4}, "sites": [["C", "2i", 0.0127, 0.0666, 0.219], ["C", "2i", 0.0146, 0.7915, 0.8391], ["C", "2i", 0.093, 0.0974, 0.8227], ["C", "2i", 0.1438, 0.8119, 0.9375], ["C", "2i", 0.1721, 0.5411, 0.6731], ["C", "2i", 0.2271, 0.1226, 0.9206], ["C", "2i", 0.2488, 0.9785, 0.9775], ["C", "2i", 0.2531, 0.9409, 0.5341], ["C", "2i", 0.277, 0.6419, 0.583], ["C", "2i", 0.3136, 0.1198, 0.5511], ["C", "2i", 0.3296, 0.8351, 0.606], ["C", "2i", 0.3459, 0.3014, 0.9612], ["C", "2i", 0.4501, 0.1988, 0.6407], ["C", "2i", 0.4673, 0.916, 0.697], ["C", "2i", 0.4729, 0.9053, 0.2858], ["H", "2i", 0.1142, 0.0852, 0.2955], ["H", "2i", 0.0705, 0.2087, 0.7794], ["H", "2i", 0.1583, 0.7004, 0.983], ["H", "2i", 0.155, 0.4027, 0.6574], ["H", "2i", 0.1856, 0.6035, 0.5027], ["H", "2i", 0.2532, 0.5826, 0.756], ["H", "2i", 0.2484, 0.3903, 0.9617], ["H", "2i", 0.3494, 0.9967, 0.0546], ["H", "2i", 0.362, 0.8444, 0.2164], ["H", "2i", 0.4169, 0.602, 0.5783], ["H", "2i", 0.423, 0.3041, 0.0451], ["H", "2i", 0.4595, 0.3515, 0.9053], ["H", "2i", 0.4682, 0.1647, 0.2473], ["H", "2i", 0.4981, 0.3386, 0.6515], ["O", "2i", 0.0311, 0.4332, 0.331], ["O", "2i", 0.0757, 0.543, 0.1439], ["O", "2i", 0.3259, 0.4156, 0.2497], ["S", "2i", 0.1196, 0.4147, 0.2161], ["F", "2i", 0.1241, 0.8725, 0.443], ["F", "2i", 0.2412, 0.2167, 0.4765]], "relaxed_in": "r²SCAN+rVV10", "starting_structure": "a measured one from the Crystallography Open Database"}, "values": {"electron_mass_mₑ": 24, "electron_masses_by_direction_mₑ": {"at 7° from b": 12, "at 7° from the normal to the bc plane": 24, "at 2° from c": "over 50"}, "electron_density_of_states_mass_mₑ": 13, "effective_density_of_conduction_states_at_300_K_per_cm3": 1.2e+21, "conduction_bottom_at": "near k = (−0.44, 0.35, 0.2)", "distance_to_the_next_conduction_band_eV": 0.0, "hole_mass_mₑ": 20, "hole_masses_by_direction_mₑ": {"along a": 7.1, "at 4° from the normal to the ab plane": "over 50", "normal to the ac plane": "over 50"}, "hole_density_of_states_mass_mₑ": 11, "effective_density_of_valence_states_at_300_K_per_cm3": 9.6e+20, "valence_top_at": "zone-boundary point k = (0.5, 0, 0)", "distance_to_the_next_valence_band_eV": 0.07}, "ground_state": {"method": "r²SCAN+rVV10", "program": "dft", "energy_above_hull_meV_per_atom": 230, "magnetic_order": "none"}, "notes_on_the_results": {"notes": ["The conduction band comes within 0.02 eV of its bottom at the zone-boundary point k = (0.5, −0.5, 0) too.", "Electrons, whose edge lies at a point near k = (−0.44, 0.35, 0.2): 12.4 mₑ at 7° from b, 24.4 at 7° from the normal to the bc plane and 190 at 2° from c, with a harmonic mean of 23.6. Their band comes within 0.02 eV of that edge at the zone-boundary point k = (0.5, −0.5, 0), where the gap counts as direct. Their density-of-states mass, with all bands and valleys, is 13.3 mₑ. At the edge's own wavevector, the next band lies 0.08 eV higher. Among the states within 0.1 eV of the edge, that vertical distance falls to zero.", "The valence band comes within 0.02 eV of its top at the zone-boundary point k = (0.5, −0.5, 0) too.", "Holes, whose edge lies at the zone-boundary point k = (0.5, 0, 0): 7.11 mₑ along a, 120 at 4° from the normal to the ab plane and 930 normal to the ac plane, with a harmonic mean of 20.0. Their band comes within 0.02 eV of that edge at the zone-boundary point k = (0.5, −0.5, 0), where the gap counts as direct. Their density-of-states mass, with all bands and valleys, is 11.4 mₑ. At the edge's own wavevector, the next band lies 0.18 eV lower. Among the states within 0.1 eV of the edge, that vertical distance falls to about 0.07 eV.", "The remaining notes are on the crystal's structure and ground state.", "Its volume ends 16% smaller and its cell's a ends 8% shorter than in the measured structure from which it began. The calculation leaves out thermal and zero-point expansion."], "on_the_method": {"known_error": "We have no test on crystals of molecules or on bands as narrow as its electrons' and holes', whose masses depend strongly on the functional, and whose real carriers often hop as small polarons."}}, "run_times": {"this_property": ["r²SCAN+rVV10 single point with band energies, 5 runs (70 atoms, 18 k-points): from 14 s (bands at 1 k-point) to 61 s (bands at 320 k-points) on 16 vCPUs, summing to 3.0 min.", "BoltzTraP2, band interpolation and Boltzmann transport (70 atoms, 7 bands, 278 irreducible k-points): 4 s on 4 vCPUs (Intel Xeon).", "Together these used 48 vCPU-minutes."]}}